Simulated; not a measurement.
{"formula": "Bi3B5O12", "space_group": "Pnma", "property": "large polarons", "method": {"name": "r²SCAN+rVV10, by Fröhlich's model and Feynman's solution of it, from the band masses, the Born charges and the vibrations at Γ, with the response to a field in r²SCAN", "program": "dft", "known_error": "In our tests on six simple semiconductors and halides, the electrons' coupling lay within 20% of the value that follows from measurements in five (listed by Devreese, arXiv:cond-mat/0004497) and was half of it in CuCl (whose measured phonon we took from memory), and holes, edges of d or f bands and compounds of Pb, Bi or Po weren't tested."}, "notes": ["Spin–orbit coupling is left out. Where an edge is made of the levels of Bi, other than s levels, it can change that carrier's mass severalfold, and the other values change with the mass.", "Masses are in electron masses, at the polar phonons' energy from each band edge, and α is the Fröhlich coupling. The model leaves out short-range forces, which can trap a carrier whatever its α.", "Here k is in the reciprocal vectors of the cell that is given.", "The remaining notes are on the crystal's structure and ground state.", "Without spin–orbit coupling, a wide gap in r²SCAN+rVV10 of an oxide of Bi is typically within about 10% of the measured edge of absorption.", "With spin–orbit coupling a gap in r²SCAN+rVV10 is usually too narrow, so it needn't be nearer the real one than the gap without."], "caution": "Some of these results are doubtful; see the notes after them.", "structure": {"cell": {"a": 6.524, "b": 7.714, "c": 18.446}, "sites": [["Bi", "4c", 0.0374, 0.25, 0.1857], ["Bi", "8d", 0.0136, 0.5149, 0.5968], ["B", "4c", 0.2043, 0.25, 0.9888], ["B", "4c", 0.3315, 0.25, 0.4812], ["B", "4c", 0.4352, 0.25, 0.6109], ["B", "8d", 0.1285, 0.5954, 0.2313], ["O", "4c", 0.0291, 0.25, 0.0405], ["O", "4c", 0.1378, 0.25, 0.9141], ["O", "4c", 0.1849, 0.25, 0.4265], ["O", "4c", 0.276, 0.25, 0.5532], ["O", "4c", 0.3399, 0.25, 0.1476], ["O", "4c", 0.3789, 0.25, 0.7692], ["O", "8d", 0.1126, 0.5932, 0.1569], ["O", "8d", 0.1488, 0.057, 0.2666], ["O", "8d", 0.1739, 0.5914, 0.5011]], "relaxed_in": "r²SCAN+rVV10", "starting_structure": "a calculated one from the Materials Project"}, "values": {"electron_frohlich_coupling": 4.39, "electron_polaron_binding_meV": 240, "electron_polaron_mass_m_e": null, "hole_frohlich_coupling": 6.12, "hole_polaron_binding_meV": null, "hole_polaron_mass_m_e": null, "mean_longitudinal_polar_phonon_meV": 51}, "ground_state": {"method": "r²SCAN+rVV10", "program": "dft", "energy_above_hull_meV_per_atom": 16, "magnetic_order": "none"}, "notes_on_the_results": {"notes": ["ε∞ is 3.83 and ε₀ is 13.7, and 1/ε∞ − 1/ε₀, as a mean over directions, is 0.187. The longitudinal polar modes that screen most lie between 19 and 172 meV. One mean stands for them only roughly.", "Electrons, at the zone-boundary point k = (0, 0.5, 0): the conductivity mass is 1.2, and α uses ⟨√m⟩² = 1.7, over 2 bands. Summed over the polar modes, α is 4.39, and with a mean phonon of 51 meV the length √(ħ/2mω) is 6.6 Å. The polaron is bound by 240 meV, and its mass is 7.4. With the band's anisotropy, the coupling adds to the polaron's mass, to first order, as α = 6.38 would in a round band. The bands' mixing, which is left out, would make the polaron heavier. By direction and band, the masses run from about 0.58 to 76 or more, so one mass stands for them only roughly. The polaron's mass counts as no value, since at so strong a coupling it rises steeply with any error in α, and the carrier may trap itself.", "Holes, at a point near k = (0.08, 0, 0): the conductivity mass is 3.3, and α uses ⟨√m⟩² = 3.4. Summed over the polar modes, α is 6.12, and with a mean phonon of 51 meV the length √(ħ/2mω) is 4.7 Å. The polaron is bound by 353 meV, and its mass is 27. The polaron's binding and mass count as no value, since so strongly coupled a carrier may well trap itself and hop, which a large polaron's model doesn't describe.", "Each band within 0.12 eV of an edge is calculated out to 0.4 Å⁻¹ from it, and interpolated smoothly between the calculated directions. The conductivity mass is from the carriers' mean squared speed in those bands, by Boltzmann's weights. Their kT is set to two fifths of the phonons' energy, so that a parabolic band's current would be carried at that energy.", "For the coupling and the range of masses, a band is taken as a parabola in each direction, which understates α and the polaron's mass where it flattens further out. Where it doesn't reach the phonons' energy, the parabola is fitted where it comes nearest to that, and is rough. In the coupling, a split-off band counts by its Boltzmann factor at 300 K, or is left out if it's over 0.04 eV away and flat in some direction. A polaron's mass is the conductivity mass times the factor that Feynman's whole solution gives for the ellipsoid that best fits its band.", "The remaining notes are on the crystal's structure and ground state.", "The ground state's band edges weren't searched for again with spin–orbit coupling, so its gap with that may be too wide."]}, "run_times": {"this_property": ["r²SCAN+rVV10 finite-difference Γ-point phonons with their ground state (80 atoms, 12 k-points): 8.0 min on 16 vCPUs (AMD EPYC).", "r²SCAN DFPT permittivity and Born charges with their ground state (80 atoms, 12 k-points, further k-points of its own for the field's response): 74 s on 16 vCPUs (AMD EPYC).", "r²SCAN+rVV10 single point with band energies, 3 runs (80 atoms, 12 k-points): from 16 s (bands at 1 k-point) to 2.4 min (bands at 99 k-points) on 16 vCPUs (Intel Xeon), summing to 3.7 min.", "Together these used 3.5 vCPU-hours."]}}